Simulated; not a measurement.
{"formula": "Cu3PuSe3", "space_group": "R-3", "property": "orbital make-up of the electronic states", "method": {"name": "r²SCAN, with Löwdin's projections of the states", "program": "our DFT code", "known_error": "In our tests on 61 crystals, our DFT code and VASP agreed within 0.05 eV on a centre and 1 point on a share nine times in ten, but another choice of orbitals often changes a share by 10 to 60% of itself, and typically moves a centre by 0.1 eV, or by 0.3 for an early metal's d and 0.7 for a metal's p."}, "notes": ["Our DFT code projects the states on free atoms' orbitals, made orthogonal by Löwdin's method, and our own script averages over energy, so counts and shares are approximate.", "A shell's centre is the mean energy of the middle 80% of its filled states, over all its element's atoms, and its marks are the means around their 10% and 90% points. Its count includes its share of the bonds, so a formally empty shell has one too.", "Energies are from the valence-band top, and states are counted down to −12 eV, or −17 for Pu 6d and Se 4p. A shell may have gaps between its marks, so its centre is a mean and needn't be a level. Weight in a distant band can pull a mark far out, and the centre too.", "In reality the 5f states of Pu are much changed by spin–orbit coupling and by correlation, which are left out, so their figures are only a rough guide.", "The shares of the highest filled and the lowest empty state are means over any states that are degenerate with them. Those within 0.3 eV can differ, since a flatter band nearby can outweigh that state.", "The rest of the states lies in shells that aren't named, such as most elements' outer s, or in no orbital, as between the atoms. Most metals' empty p shells aren't projected on, so their neighbours' counts and shares take in part of that weight.", "The d shell of Pu is wide enough to take in part of the neighbours' states, so its weight in the filled states can be too high.", "These states are calculated without spin–orbit coupling, which would split Se 4p.", "The remaining notes are on the crystal's structure and ground state.", "A partly filled 5f shell has several states in r²SCAN, and a calculation can end in one that is up to 0.1 eV per atom above the lowest, with another gap and another ranking of the magnetic orders.", "r²SCAN puts the filled 5f levels of plutonium too high and the empty ones too low, so the real gap may be much wider than r²SCAN's.", "r²SCAN can choose the wrong magnetic order, or give one to a crystal that really has none."], "caution": "The crystal's structure or ground state is in some doubt; see the notes after the results.", "values": {"filled_shells": {"Cu 3d": {"electrons_per_atom": 9.8, "centre_eV": -2.58, "lower_mark_eV": -4.2, "upper_mark_eV": -1.4}, "Pu 6d": {"electrons_per_atom": 2.2, "centre_eV": null, "lower_mark_eV": null, "upper_mark_eV": -1.3}, "Pu 5f": {"electrons_per_atom": 5.4, "centre_eV": -1.14, "lower_mark_eV": -2.2, "upper_mark_eV": -0.5}, "Se 4p": {"electrons_per_atom": 4.7, "centre_eV": -4.16, "lower_mark_eV": -6.0, "upper_mark_eV": -1.2}}, "shares_within_0.3_eV_of_the_valence_band_top_percent": {"Se 4p": 40, "Pu 5f": 28, "Cu 3d": 26, "Pu 6d": 3, "the rest": 3}, "shares_within_0.3_eV_of_the_conduction_band_bottom_percent": {"Pu 5f": 84, "Se 4p": 7, "Cu 3d": 3, "Pu 6d": 2, "the rest": 3}, "shares_of_the_highest_filled_state_percent": {"Se 4p": 48, "Cu 3d": 28, "Pu 5f": 22, "Pu 6d": 1, "the rest": 1}, "shares_of_the_lowest_empty_state_percent": {"Pu 5f": 91, "Se 4p": 3, "Pu 6d": 2, "Cu 3d": 2, "the rest": 3}}, "structure": {"cell": {"a": 7.009, "c": 20.133}, "sites": [["Cu", "18f", 0.0029, 0.351, 0.125], ["Pu", "6c", 0, 0, 0.3336], ["Se", "18f", 0.0013, 0.3248, 0.915]], "relaxed_in": "r²SCAN", "starting_structure": "a calculated one from the Alexandria database"}, "ground_state": {"method": "r²SCAN", "program": "our DFT code", "energy_above_hull_meV_per_atom": 11, "magnetic_order": "antiferromagnetic"}, "notes_on_the_results": {"notes": ["Part of Pu 6d lies far down, among the s bands, which pull its lower mark down to −14.1 eV, and can pull its centre too, which comes out at −5.10 eV, so neither is given as a value.", "The remaining notes are on the crystal's structure and ground state.", "The ground state's moments on plutonium are the spins alone, without the orbital moments that spin–orbit coupling brings. The real moments on plutonium, and their order, may be quite different, or they may vanish.", "In its magnetic order, a distortion strains the crystal by up to 0.9% and shifts atoms by up to 0.07 Å, which is averaged out in the structure that is given.", "The ground state's band edges weren't searched for again with spin–orbit coupling, so its gap with that may be too wide."]}, "run_times": {"this_property": ["Our DFT code, r²SCAN single point with density of states (28 atoms, 75 k-points, 405-point k-mesh for the density of states, spin-polarised): 16 min on 16 vCPUs (Intel Xeon)."]}}